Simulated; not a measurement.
{"material": "amorphous Tm₂O₃ on 4H-SiC", "family": "amorphous insulators on GaN and silicon carbide", "design": {"channel": "4H-SiC", "host": "Tm", "guest": null, "share": 0.5, "nitrogen": 0}, "what": "one periodic stack of amorphous Tm₂O₃ and 4H-SiC(0001), with two interfaces", "formula": "Tm36C120H24O66Si120", "method": "Quenched from the melt with the learned potential PET-MAD, and partly relaxed in r²SCAN (our DFT code) with the channel's inner planes held. The barriers use this stack's line-up, HSE06 edges for the channel, and dielectric-dependent PBE0 edges for the vibrating glass. The channel is two mirrored halves, whose backs are capped with hydrogen and face each other across a gap.", "check_against_measurements": {"summary": "Barriers for holes were compared with 18 photoemission values from three groups, mostly of simple oxides on GaN. A change of insulator within one group's values was 0.63 eV off, against 1.03 eV for predicting no change, but among the metal oxides alone it was hardly better than predicting no change. Barriers for electrons failed the same check (1.6 eV off, no better than no change), and oxynitrides, the interface's own dipole and the other properties are unchecked.", "properties": {"barrier for holes": {"bar": "missed, with an error in a change of 0.63 eV, where 0.5 was allowed and predicting no change gives 1.03", "least_change_taken_as_resolved": "0.65 eV"}}, "failed": {"barrier for electrons": "an error in a change of 1.63 eV, against a bar of 0.50 and 1.60 for predicting no change"}}, "known_limit": "Against 12 measured cases on GaN and SiC, ten of this method's conduction edges were within about 0.8 eV, as often high as low. MgO's was about 3 eV too low, and that of an oxide of Al and Ti 1.5 eV too high. So a change in the barrier for electrons between insulators was no better than predicting none. Where our DFT code holds a lanthanide's 4f shell in the core, it uses pslibrary's PAW files with an added f projector. That projector was set by agreement with VASP, so a repeat in VASP isn't wholly independent.", "caveats": ["The learned potential treated Tm as Lu. DFT has Tm with its 4f shell in the core, so the edges leave out any 4f levels.", "By our own rule, a cell is partly crystallised if its cations' strongest Bragg peak is over half a perfect crystal's. Glassy ones have 0.15 to 0.4 of it, and some lie between.", "The hybrid's gaps of these glasses can miss those of real films by about 2 eV either way. Silica's is 9.9 eV against a measured 8.9 (Afanas'ev and Stesmans, 2000), and MgO's barriers on GaN are 2.3 eV for holes and 0.1 for electrons, against a measured 1.2 and 2.8 (Supardan and colleagues, 2019)."], "quench_ps": 13.8, "partly_crystallised": false, "strongest_bragg_peak_of_the_cations": 0.402, "barriers_ev": {"electrons": -0.017, "holes": 2.539}, "r2scan_gap_at_one_k_point_ev": 2.077, "largest_force_left_ev_angstrom": 0.105, "structure_from_learned_potential": {"lattice_angstrom": [[9.228, 5.328, 0.0], [-9.228, 5.328, 0.0], [0.0, 0.0, 44.696]], "sites_fractional": [["Si", 0.9977, 0.5054, 0.6134], ["Si", 0.1636, 0.8353, 0.6135], ["Si", 0.999, 0.0028, 0.615], ["Si", 0.1699, 0.3406, 0.6125], ["Si", 0.3288, 0.6706, 0.6128], ["Si", 0.3313, 0.1681, 0.6141], ["Si", 0.4995, 0.5073, 0.6138], ["Si", 0.6657, 0.8363, 0.6126], ["Si", 0.4993, 0.0021, 0.6135], ["Si", 0.6651, 0.3372, 0.6142], ["Si", 0.8303, 0.669, 0.6133], ["Si", 0.8344, 0.1667, 0.6143], ["C", 0.1629, 0.6696, 0.5986], ["C", 0.3321, 0.0017, 0.5997], ["C", 0.1657, 0.1693, 0.5997], ["C", 0.3348, 0.5061, 0.5987], ["C", 0.4988, 0.8361, 0.599], ["C", 0.4985, 0.3374, 0.6002], ["C", 0.6654, 0.6696, 0.599], ["C", 0.8333, 0.0023, 0.5993], ["C", 0.6677, 0.1699, 0.6003], ["C", 0.8304, 0.5023, 0.5991], ["C", 0.9979, 0.8359, 0.5998], ["C", 0.9988, 0.3364, 0.6], ["Si", 0.1658, 0.6671, 0.5567], ["Si", 0.333, 0.0002, 0.5571], ["Si", 0.1664, 0.1668, 0.5573], ["Si", 0.3339, 0.501, 0.5567], ["Si", 0.4997, 0.8338, 0.5568], ["Si", 0.4997, 0.3342, 0.5574], ["Si", 0.6663, 0.6668, 0.5568], ["Si", 0.8336, 0.0006, 0.557], ["Si", 0.667, 0.1673, 0.5573], ["Si", 0.8327, 0.5003, 0.5569], ["Si", 0.9996, 0.8339, 0.5572], ["Si", 0.9994, 0.3336, 0.5572], ["C", 0.1667, 0.5, 0.5428], ["C", 0.3333, 0.8333, 0.5428], ["C", 0.1667, 1.0, 0.5428], ["C", 0.3333, 0.3333, 0.5428], ["C", 0.5, 0.6667, 0.5428], ["C", 0.5, 0.1667, 0.5428], ["C", 0.6667, 0.5, 0.5428], ["C", 0.8333, 0.8333, 0.5428], ["C", 0.6667, 1.0, 0.5428], ["C", 0.8333, 0.3333, 0.5428], ["C", 0.0, 0.6667, 0.5428], ["C", 0.0, 0.1667, 0.5428], ["Si", 0.1667, 0.5, 0.5005], ["Si", 0.3333, 0.8333, 0.5005], ["Si", 0.1667, 1.0, 0.5005], ["Si", 0.3333, 0.3333, 0.5005], ["Si", 0.5, 0.6667, 0.5005], ["Si", 0.5, 0.1667, 0.5005], ["Si", 0.6667, 0.5, 0.5005], ["Si", 0.8333, 0.8333, 0.5005], ["Si", 0.6667, 1.0, 0.5005], ["Si", 0.8333, 0.3333, 0.5005], ["Si", 0.0, 0.6667, 0.5005], ["Si", 0.0, 0.1667, 0.5005], ["C", 0.1667, 0.6667, 0.4863], ["C", 0.3333, 0.0, 0.4863], ["C", 0.1667, 0.1667, 0.4863], ["C", 0.3333, 0.5, 0.4863], ["C", 0.5, 0.8333, 0.4863], ["C", 0.5, 0.3333, 0.4863], ["C", 0.6667, 0.6667, 0.4863], ["C", 0.8333, 0.0, 0.4863], ["C", 0.6667, 0.1667, 0.4863], ["C", 0.8333, 0.5, 0.4863], ["C", 0.0, 0.8333, 0.4863], ["C", 0.0, 0.3333, 0.4863], ["Si", 0.1667, 0.6667, 0.4441], ["Si", 0.3333, 0.0, 0.4441], ["Si", 0.1667, 0.1667, 0.4441], ["Si", 0.3333, 0.5, 0.4441], ["Si", 0.5, 0.8333, 0.4441], ["Si", 0.5, 0.3333, 0.4441], ["Si", 0.6667, 0.6667, 0.4441], ["Si", 0.8333, 0.0, 0.4441], ["Si", 0.6667, 0.1667, 0.4441], ["Si", 0.8333, 0.5, 0.4441], ["Si", 0.0, 0.8333, 0.4441], ["Si", 0.0, 0.3333, 0.4441], ["C", 1.0, 0.5, 0.4302], ["C", 0.1667, 0.8333, 0.4302], ["C", 0.0, 0.0, 0.4302], ["C", 0.1667, 0.3333, 0.4302], ["C", 0.3333, 0.6667, 0.4302], ["C", 0.3333, 0.1667, 0.4302], ["C", 0.5, 0.5, 0.4302], ["C", 0.6667, 0.8333, 0.4302], ["C", 0.5, 1.0, 0.4302], ["C", 0.6667, 0.3333, 0.4302], ["C", 0.8333, 0.6667, 0.4302], ["C", 0.8333, 0.1667, 0.4302], ["Si", 1.0, 0.5, 0.3878], ["Si", 0.1667, 0.8333, 0.3878], ["Si", 0.0, 0.0, 0.3878], ["Si", 0.1667, 0.3333, 0.3878], ["Si", 0.3333, 0.6667, 0.3878], ["Si", 0.3333, 0.1667, 0.3878], ["Si", 0.5, 0.5, 0.3878], ["Si", 0.6667, 0.8333, 0.3878], ["Si", 0.5, 1.0, 0.3878], ["Si", 0.6667, 0.3333, 0.3878], ["Si", 0.8333, 0.6667, 0.3878], ["Si", 0.8333, 0.1667, 0.3878], ["C", 0.1667, 0.6667, 0.3737], ["C", 0.3333, 0.0, 0.3737], ["C", 0.1667, 0.1667, 0.3737], ["C", 0.3333, 0.5, 0.3737], ["C", 0.5, 0.8333, 0.3737], ["C", 0.5, 0.3333, 0.3737], ["C", 0.6667, 0.6667, 0.3737], ["C", 0.8333, 0.0, 0.3737], ["C", 0.6667, 0.1667, 0.3737], ["C", 0.8333, 0.5, 0.3737], ["C", 0.0, 0.8333, 0.3737], ["C", 0.0, 0.3333, 0.3737], ["H", 0.1667, 0.6667, 0.3497], ["H", 0.3333, 0.0, 0.3497], ["H", 0.1667, 0.1667, 0.3497], ["H", 0.3333, 0.5, 0.3497], ["H", 0.5, 0.8333, 0.3497], ["H", 0.5, 0.3333, 0.3497], ["H", 0.6667, 0.6667, 0.3497], ["H", 0.8333, 0.0, 0.3497], ["H", 0.6667, 0.1667, 0.3497], ["H", 0.8333, 0.5, 0.3497], ["H", 0.0, 0.8333, 0.3497], ["H", 0.0, 0.3333, 0.3497], ["Si", 0.0014, 0.4991, 0.001], ["Si", 0.1662, 0.829, 0.0001], ["Si", 0.9974, 0.9995, 0.0006], ["Si", 0.1661, 0.3314, 0.9984], ["Si", 0.3319, 0.6617, 0.998], ["Si", 0.3283, 0.1634, 0.0004], ["Si", 0.4976, 0.4952, 0.9999], ["Si", 0.6668, 0.8265, 0.0003], ["Si", 0.4979, 0.0013, 0.9994], ["Si", 0.6679, 0.3342, 0.0], ["Si", 0.84, 0.6672, 0.0002], ["Si", 0.8306, 0.1629, 0.9998], ["C", 0.1685, 0.6648, 0.0141], ["C", 0.3315, 0.9975, 0.0139], ["C", 0.1648, 0.1664, 0.0144], ["C", 0.3331, 0.4984, 0.0136], ["C", 0.4991, 0.8315, 0.0123], ["C", 0.4987, 0.33, 0.0137], ["C", 0.6674, 0.6617, 0.0139], ["C", 0.8293, 0.9969, 0.0142], ["C", 0.6658, 0.166, 0.0139], ["C", 0.8345, 0.4986, 0.0145], ["C", 0.0027, 0.834, 0.0145], ["C", 0.9982, 0.3297, 0.0134], ["Si", 0.1673, 0.6665, 0.0563], ["Si", 0.3328, 0.9995, 0.0563], ["Si", 0.1665, 0.167, 0.0563], ["Si", 0.3332, 0.4999, 0.0559], ["Si", 0.4996, 0.8329, 0.0556], ["Si", 0.4997, 0.3328, 0.0562], ["Si", 0.6667, 0.6658, 0.0562], ["Si", 0.8325, 0.9996, 0.0564], ["Si", 0.6666, 0.1666, 0.0562], ["Si", 0.8334, 0.4997, 0.0565], ["Si", 0.0008, 0.8336, 0.0564], ["Si", 0.9997, 0.3324, 0.056], ["C", 0.1667, 0.5, 0.0703], ["C", 0.3333, 0.8333, 0.0703], ["C", 0.1667, 1.0, 0.0703], ["C", 0.3333, 0.3333, 0.0703], ["C", 0.5, 0.6667, 0.0703], ["C", 0.5, 0.1667, 0.0703], ["C", 0.6667, 0.5, 0.0703], ["C", 0.8333, 0.8333, 0.0703], ["C", 0.6667, 1.0, 0.0703], ["C", 0.8333, 0.3333, 0.0703], ["C", 0.0, 0.6667, 0.0703], ["C", 0.0, 0.1667, 0.0703], ["Si", 0.1667, 0.5, 0.1127], ["Si", 0.3333, 0.8333, 0.1127], ["Si", 0.1667, 1.0, 0.1127], ["Si", 0.3333, 0.3333, 0.1127], ["Si", 0.5, 0.6667, 0.1127], ["Si", 0.5, 0.1667, 0.1127], ["Si", 0.6667, 0.5, 0.1127], ["Si", 0.8333, 0.8333, 0.1127], ["Si", 0.6667, 1.0, 0.1127], ["Si", 0.8333, 0.3333, 0.1127], ["Si", 0.0, 0.6667, 0.1127], ["Si", 0.0, 0.1667, 0.1127], ["C", 0.1667, 0.6667, 0.1268], ["C", 0.3333, 0.0, 0.1268], ["C", 0.1667, 0.1667, 0.1268], ["C", 0.3333, 0.5, 0.1268], ["C", 0.5, 0.8333, 0.1268], ["C", 0.5, 0.3333, 0.1268], ["C", 0.6667, 0.6667, 0.1268], ["C", 0.8333, 0.0, 0.1268], ["C", 0.6667, 0.1667, 0.1268], ["C", 0.8333, 0.5, 0.1268], ["C", 0.0, 0.8333, 0.1268], ["C", 0.0, 0.3333, 0.1268], ["Si", 0.1667, 0.6667, 0.169], ["Si", 0.3333, 0.0, 0.169], ["Si", 0.1667, 0.1667, 0.169], ["Si", 0.3333, 0.5, 0.169], ["Si", 0.5, 0.8333, 0.169], ["Si", 0.5, 0.3333, 0.169], ["Si", 0.6667, 0.6667, 0.169], ["Si", 0.8333, 0.0, 0.169], ["Si", 0.6667, 0.1667, 0.169], ["Si", 0.8333, 0.5, 0.169], ["Si", 0.0, 0.8333, 0.169], ["Si", 0.0, 0.3333, 0.169], ["C", 1.0, 0.5, 0.183], ["C", 0.1667, 0.8333, 0.183], ["C", 0.0, 0.0, 0.183], ["C", 0.1667, 0.3333, 0.183], ["C", 0.3333, 0.6667, 0.183], ["C", 0.3333, 0.1667, 0.183], ["C", 0.5, 0.5, 0.183], ["C", 0.6667, 0.8333, 0.183], ["C", 0.5, 1.0, 0.183], ["C", 0.6667, 0.3333, 0.183], ["C", 0.8333, 0.6667, 0.183], ["C", 0.8333, 0.1667, 0.183], ["Si", 1.0, 0.5, 0.2253], ["Si", 0.1667, 0.8333, 0.2253], ["Si", 0.0, 0.0, 0.2253], ["Si", 0.1667, 0.3333, 0.2253], ["Si", 0.3333, 0.6667, 0.2253], ["Si", 0.3333, 0.1667, 0.2253], ["Si", 0.5, 0.5, 0.2253], ["Si", 0.6667, 0.8333, 0.2253], ["Si", 0.5, 1.0, 0.2253], ["Si", 0.6667, 0.3333, 0.2253], ["Si", 0.8333, 0.6667, 0.2253], ["Si", 0.8333, 0.1667, 0.2253], ["C", 0.1667, 0.6667, 0.2394], ["C", 0.3333, 0.0, 0.2394], ["C", 0.1667, 0.1667, 0.2394], ["C", 0.3333, 0.5, 0.2394], ["C", 0.5, 0.8333, 0.2394], ["C", 0.5, 0.3333, 0.2394], ["C", 0.6667, 0.6667, 0.2394], ["C", 0.8333, 0.0, 0.2394], ["C", 0.6667, 0.1667, 0.2394], ["C", 0.8333, 0.5, 0.2394], ["C", 0.0, 0.8333, 0.2394], ["C", 0.0, 0.3333, 0.2394], ["H", 0.1667, 0.6667, 0.2634], ["H", 0.3333, 0.0, 0.2634], ["H", 0.1667, 0.1667, 0.2634], ["H", 0.3333, 0.5, 0.2634], ["H", 0.5, 0.8333, 0.2634], ["H", 0.5, 0.3333, 0.2634], ["H", 0.6667, 0.6667, 0.2634], ["H", 0.8333, 0.0, 0.2634], ["H", 0.6667, 0.1667, 0.2634], ["H", 0.8333, 0.5, 0.2634], ["H", 0.0, 0.8333, 0.2634], ["H", 0.0, 0.3333, 0.2634], ["Tm", 0.8193, 0.4526, 0.8694], ["O", 0.6743, 0.3381, 0.963], ["O", 0.752, 0.5827, 0.896], ["O", 0.0483, 0.3791, 0.6988], ["Tm", 0.4813, 0.2669, 0.8063], ["O", 0.2728, 0.6245, 0.8957], ["O", 0.6676, 0.8137, 0.9631], ["Tm", 0.0689, 0.1879, 0.6807], ["O", 0.3612, 0.5354, 0.8447], ["O", 0.1636, 0.7144, 0.7101], ["Tm", 0.4534, 0.8928, 0.8002], ["O", 0.5008, 0.9977, 0.6502], ["O", 0.6659, 0.158, 0.7043], ["Tm", 0.89, 0.7868, 0.8692], ["Tm", 0.6263, 0.1133, 0.862], ["O", 0.9604, 0.9114, 0.8289], ["O", 0.5851, 0.953, 0.8956], ["Tm", 0.7531, 0.5598, 0.7443], ["O", 0.1708, 0.3379, 0.9625], ["O", 0.7948, 0.7302, 0.7781], ["O", 0.579, 0.5696, 0.7179], ["Tm", 0.267, 0.1901, 0.7379], ["O", 0.1659, 0.82, 0.9628], ["O", 0.3162, 0.0445, 0.9066], ["O", 0.0061, 0.5038, 0.9642], ["O", 0.8855, 0.7594, 0.7128], ["O", 0.6629, 0.3408, 0.6512], ["O", 0.1161, 0.9759, 0.7704], ["O", 0.5243, 0.6339, 0.9068], ["O", 0.6092, 0.372, 0.8445], ["Tm", 0.2742, 0.5264, 0.6833], ["O", 0.2988, 0.3272, 0.7003], ["O", 0.9948, 0.6436, 0.7631], ["O", 0.0933, 0.3325, 0.8152], ["O", 0.1583, 0.832, 0.6506], ["Tm", 0.8339, 0.3321, 0.6785], ["O", 0.5747, 0.3326, 0.7602], ["O", 0.2844, 0.1591, 0.8349], ["O", 0.8239, 0.6693, 0.6501], ["Tm", 0.0329, 0.4881, 0.739], ["Tm", 0.5404, 0.4988, 0.8699], ["Tm", 0.2282, 0.1494, 0.8802], ["Tm", 0.2176, 0.8498, 0.7502], ["O", 0.9984, 0.0092, 0.6512], ["Tm", 0.1055, 0.1159, 0.8055], ["O", 0.8663, 0.0393, 0.7886], ["O", 0.3223, 0.6512, 0.961], ["O", 0.2626, 0.5564, 0.7516], ["Tm", 0.8992, 0.9212, 0.7447], ["O", 0.8513, 0.4875, 0.7104], ["O", 0.9875, 0.4813, 0.9018], ["O", 0.6686, 0.838, 0.6492], ["Tm", 0.4848, 0.7488, 0.8725], ["O", 0.3356, 0.1687, 0.6506], ["O", 0.1659, 0.3076, 0.8923], ["O", 0.0531, 0.1133, 0.7252], ["O", 0.5765, 0.1295, 0.8044], ["Tm", 0.65, 0.9771, 0.6812], ["O", 0.8177, 0.157, 0.9621], ["Tm", 0.1346, 0.975, 0.9388], ["O", 0.3063, 0.2982, 0.782], ["Tm", 0.3212, 0.4532, 0.9282], ["Tm", 0.6431, 0.9692, 0.9396], ["O", 0.7157, 0.8853, 0.7175], ["O", 0.3123, 0.6709, 0.6485], ["O", 0.4967, 0.4894, 0.9629], ["Tm", 0.8472, 0.3413, 0.9362], ["Tm", 0.868, 0.2291, 0.8035], ["O", 0.3183, 0.1535, 0.9639], ["Tm", 0.0081, 0.7583, 0.8032], ["O", 0.8532, 0.6704, 0.9643], ["Tm", 0.1617, 0.6538, 0.9324], ["Tm", 0.487, 0.2094, 0.9307], ["Tm", 0.1355, 0.4421, 0.8658], ["Tm", 0.4789, 0.3399, 0.6764], ["O", 0.1825, 0.358, 0.6487], ["O", 0.5043, 0.5189, 0.6516], ["O", 0.501, 0.0137, 0.9625], ["Tm", 0.3281, 0.892, 0.6822], ["O", 0.8385, 0.2739, 0.8494], ["O", 0.4241, 0.3385, 0.9045], ["O", 0.5054, 0.7183, 0.7895], ["O", 0.8366, 0.159, 0.6519], ["O", 0.8498, 0.306, 0.7623], ["Tm", 0.9854, 0.6781, 0.6811], ["Tm", 0.4977, 0.7315, 0.7396], ["O", 0.6778, 0.2527, 0.9027], ["O", 0.3225, 0.0363, 0.7189], ["Tm", 0.3051, 0.4913, 0.7951], ["O", 0.9472, 0.6463, 0.8452], ["O", 0.4441, 0.7779, 0.6972], ["Tm", 0.6805, 0.6366, 0.9375], ["O", 0.5916, 0.9216, 0.8373], ["O", 0.0304, 0.9564, 0.8971], ["O", 0.991, 0.001, 0.9649], ["Tm", 0.7232, 0.8299, 0.8112], ["O", 0.6733, 0.722, 0.8535], ["Tm", 0.7026, 0.715, 0.6832], ["O", 0.235, 0.8202, 0.7995], ["O", 0.9861, 0.5125, 0.6499], ["O", 0.4658, 0.9215, 0.7538], ["Tm", 0.6235, 0.168, 0.7493]]}, "structure_after_r2scan": {"lattice_angstrom": [[9.228, 5.328, 0.0], [-9.228, 5.328, 0.0], [0.0, 0.0, 44.696]], "sites_fractional": [["Si", 0.9987, 0.5046, 0.613], ["Si", 0.1644, 0.8339, 0.6132], ["Si", 0.999, 0.0007, 0.6145], ["Si", 0.1703, 0.3388, 0.6121], ["Si", 0.3292, 0.6693, 0.6127], ["Si", 0.3307, 0.1658, 0.6134], ["Si", 0.5, 0.505, 0.6139], ["Si", 0.6664, 0.8344, 0.6122], ["Si", 0.5007, 0.0004, 0.6131], ["Si", 0.6668, 0.3353, 0.6135], ["Si", 0.8309, 0.6674, 0.613], ["Si", 0.8355, 0.1649, 0.6137], ["C", 0.1641, 0.6686, 0.5984], ["C", 0.333, 0.0004, 0.5996], ["C", 0.1657, 0.1679, 0.5994], ["C", 0.3355, 0.5049, 0.5989], ["C", 0.4993, 0.8342, 0.5989], ["C", 0.4991, 0.3356, 0.6002], ["C", 0.6656, 0.6675, 0.5991], ["C", 0.8336, 0.0004, 0.599], ["C", 0.6684, 0.1682, 0.6], ["C", 0.8313, 0.5013, 0.5989], ["C", 0.9986, 0.8344, 0.5997], ["C", 0.9997, 0.3355, 0.5999], ["Si", 0.1659, 0.6669, 0.5566], ["Si", 0.3331, 0.9997, 0.5571], ["Si", 0.1662, 0.1664, 0.5571], ["Si", 0.3343, 0.501, 0.5568], ["Si", 0.4997, 0.8333, 0.5568], ["Si", 0.4998, 0.334, 0.5573], ["Si", 0.6662, 0.6664, 0.5568], ["Si", 0.8337, 0.0002, 0.5569], ["Si", 0.6672, 0.1668, 0.5572], ["Si", 0.8329, 0.5002, 0.5569], ["Si", 0.9997, 0.8335, 0.5572], ["Si", 0.9995, 0.3335, 0.5571], ["C", 0.1667, 0.5, 0.5428], ["C", 0.3333, 0.8333, 0.5428], ["C", 0.1667, 1.0, 0.5428], ["C", 0.3333, 0.3333, 0.5428], ["C", 0.5, 0.6667, 0.5428], ["C", 0.5, 0.1667, 0.5428], ["C", 0.6667, 0.5, 0.5428], ["C", 0.8333, 0.8333, 0.5428], ["C", 0.6667, 1.0, 0.5428], ["C", 0.8333, 0.3333, 0.5428], ["C", 0.0, 0.6667, 0.5428], ["C", 0.0, 0.1667, 0.5428], ["Si", 0.1667, 0.5, 0.5005], ["Si", 0.3333, 0.8333, 0.5005], ["Si", 0.1667, 1.0, 0.5005], ["Si", 0.3333, 0.3333, 0.5005], ["Si", 0.5, 0.6667, 0.5005], ["Si", 0.5, 0.1667, 0.5005], ["Si", 0.6667, 0.5, 0.5005], ["Si", 0.8333, 0.8333, 0.5005], ["Si", 0.6667, 1.0, 0.5005], ["Si", 0.8333, 0.3333, 0.5005], ["Si", 0.0, 0.6667, 0.5005], ["Si", 0.0, 0.1667, 0.5005], ["C", 0.1667, 0.6667, 0.4863], ["C", 0.3333, 0.0, 0.4863], ["C", 0.1667, 0.1667, 0.4863], ["C", 0.3333, 0.5, 0.4863], ["C", 0.5, 0.8333, 0.4863], ["C", 0.5, 0.3333, 0.4863], ["C", 0.6667, 0.6667, 0.4863], ["C", 0.8333, 0.0, 0.4863], ["C", 0.6667, 0.1667, 0.4863], ["C", 0.8333, 0.5, 0.4863], ["C", 0.0, 0.8333, 0.4863], ["C", 0.0, 0.3333, 0.4863], ["Si", 0.1667, 0.6667, 0.4441], ["Si", 0.3333, 0.0, 0.4441], ["Si", 0.1667, 0.1667, 0.4441], ["Si", 0.3333, 0.5, 0.4441], ["Si", 0.5, 0.8333, 0.4441], ["Si", 0.5, 0.3333, 0.4441], ["Si", 0.6667, 0.6667, 0.4441], ["Si", 0.8333, 0.0, 0.4441], ["Si", 0.6667, 0.1667, 0.4441], ["Si", 0.8333, 0.5, 0.4441], ["Si", 0.0, 0.8333, 0.4441], ["Si", 0.0, 0.3333, 0.4441], ["C", 1.0, 0.5, 0.4302], ["C", 0.1667, 0.8333, 0.4302], ["C", 0.0, 0.0, 0.4302], ["C", 0.1667, 0.3333, 0.4302], ["C", 0.3333, 0.6667, 0.4302], ["C", 0.3333, 0.1667, 0.4302], ["C", 0.5, 0.5, 0.4302], ["C", 0.6667, 0.8333, 0.4302], ["C", 0.5, 1.0, 0.4302], ["C", 0.6667, 0.3333, 0.4302], ["C", 0.8333, 0.6667, 0.4302], ["C", 0.8333, 0.1667, 0.4302], ["Si", 1.0, 0.5, 0.3878], ["Si", 0.1667, 0.8333, 0.3878], ["Si", 0.0, 0.0, 0.3878], ["Si", 0.1667, 0.3333, 0.3878], ["Si", 0.3333, 0.6667, 0.3878], ["Si", 0.3333, 0.1667, 0.3878], ["Si", 0.5, 0.5, 0.3878], ["Si", 0.6667, 0.8333, 0.3878], ["Si", 0.5, 1.0, 0.3878], ["Si", 0.6667, 0.3333, 0.3878], ["Si", 0.8333, 0.6667, 0.3878], ["Si", 0.8333, 0.1667, 0.3878], ["C", 0.1667, 0.6667, 0.3737], ["C", 0.3333, 0.0, 0.3737], ["C", 0.1667, 0.1667, 0.3737], ["C", 0.3333, 0.5, 0.3737], ["C", 0.5, 0.8333, 0.3737], ["C", 0.5, 0.3333, 0.3737], ["C", 0.6667, 0.6667, 0.3737], ["C", 0.8333, 0.0, 0.3737], ["C", 0.6667, 0.1667, 0.3737], ["C", 0.8333, 0.5, 0.3737], ["C", 0.0, 0.8333, 0.3737], ["C", 0.0, 0.3333, 0.3737], ["H", 0.1667, 0.6667, 0.3497], ["H", 0.3333, 0.0, 0.3497], ["H", 0.1667, 0.1667, 0.3497], ["H", 0.3333, 0.5, 0.3497], ["H", 0.5, 0.8333, 0.3497], ["H", 0.5, 0.3333, 0.3497], ["H", 0.6667, 0.6667, 0.3497], ["H", 0.8333, 0.0, 0.3497], ["H", 0.6667, 0.1667, 0.3497], ["H", 0.8333, 0.5, 0.3497], ["H", 0.0, 0.8333, 0.3497], ["H", 0.0, 0.3333, 0.3497], ["Si", 0.0019, 0.499, 0.001], ["Si", 0.1669, 0.8285, 0.0004], ["Si", 0.9975, 0.9997, 0.0006], ["Si", 0.166, 0.3311, 0.9984], ["Si", 0.333, 0.6615, 0.9981], ["Si", 0.3283, 0.1629, 0.0005], ["Si", 0.4973, 0.4938, 1.0], ["Si", 0.6676, 0.8256, 0.0003], ["Si", 0.498, 0.002, 0.9996], ["Si", 0.6688, 0.3341, 0.0001], ["Si", 0.8415, 0.6675, 0.0002], ["Si", 0.8307, 0.1617, 1.0], ["C", 0.1691, 0.6642, 0.014], ["C", 0.3317, 0.9973, 0.014], ["C", 0.1652, 0.1664, 0.0143], ["C", 0.3333, 0.498, 0.0135], ["C", 0.5, 0.832, 0.0119], ["C", 0.4991, 0.3292, 0.0136], ["C", 0.6676, 0.6608, 0.0137], ["C", 0.8296, 0.9961, 0.0142], ["C", 0.6663, 0.166, 0.0138], ["C", 0.8352, 0.4987, 0.0144], ["C", 0.0034, 0.8343, 0.0145], ["C", 0.9983, 0.3294, 0.0133], ["Si", 0.1674, 0.6663, 0.0563], ["Si", 0.3328, 0.9994, 0.0563], ["Si", 0.1665, 0.167, 0.0562], ["Si", 0.3332, 0.4996, 0.0559], ["Si", 0.4997, 0.833, 0.0556], ["Si", 0.4997, 0.3325, 0.0562], ["Si", 0.6668, 0.6654, 0.0562], ["Si", 0.8325, 0.9994, 0.0564], ["Si", 0.6666, 0.1666, 0.0562], ["Si", 0.8335, 0.4997, 0.0564], ["Si", 0.0009, 0.8336, 0.0564], ["Si", 0.9996, 0.3322, 0.056], ["C", 0.1667, 0.5, 0.0703], ["C", 0.3333, 0.8333, 0.0703], ["C", 0.1667, 1.0, 0.0703], ["C", 0.3333, 0.3333, 0.0703], ["C", 0.5, 0.6667, 0.0703], ["C", 0.5, 0.1667, 0.0703], ["C", 0.6667, 0.5, 0.0703], ["C", 0.8333, 0.8333, 0.0703], ["C", 0.6667, 1.0, 0.0703], ["C", 0.8333, 0.3333, 0.0703], ["C", 0.0, 0.6667, 0.0703], ["C", 0.0, 0.1667, 0.0703], ["Si", 0.1667, 0.5, 0.1127], ["Si", 0.3333, 0.8333, 0.1127], ["Si", 0.1667, 1.0, 0.1127], ["Si", 0.3333, 0.3333, 0.1127], ["Si", 0.5, 0.6667, 0.1127], ["Si", 0.5, 0.1667, 0.1127], ["Si", 0.6667, 0.5, 0.1127], ["Si", 0.8333, 0.8333, 0.1127], ["Si", 0.6667, 1.0, 0.1127], ["Si", 0.8333, 0.3333, 0.1127], ["Si", 0.0, 0.6667, 0.1127], ["Si", 0.0, 0.1667, 0.1127], ["C", 0.1667, 0.6667, 0.1268], ["C", 0.3333, 0.0, 0.1268], ["C", 0.1667, 0.1667, 0.1268], ["C", 0.3333, 0.5, 0.1268], ["C", 0.5, 0.8333, 0.1268], ["C", 0.5, 0.3333, 0.1268], ["C", 0.6667, 0.6667, 0.1268], ["C", 0.8333, 0.0, 0.1268], ["C", 0.6667, 0.1667, 0.1268], ["C", 0.8333, 0.5, 0.1268], ["C", 0.0, 0.8333, 0.1268], ["C", 0.0, 0.3333, 0.1268], ["Si", 0.1667, 0.6667, 0.169], ["Si", 0.3333, 0.0, 0.169], ["Si", 0.1667, 0.1667, 0.169], ["Si", 0.3333, 0.5, 0.169], ["Si", 0.5, 0.8333, 0.169], ["Si", 0.5, 0.3333, 0.169], ["Si", 0.6667, 0.6667, 0.169], ["Si", 0.8333, 0.0, 0.169], ["Si", 0.6667, 0.1667, 0.169], ["Si", 0.8333, 0.5, 0.169], ["Si", 0.0, 0.8333, 0.169], ["Si", 0.0, 0.3333, 0.169], ["C", 1.0, 0.5, 0.183], ["C", 0.1667, 0.8333, 0.183], ["C", 0.0, 0.0, 0.183], ["C", 0.1667, 0.3333, 0.183], ["C", 0.3333, 0.6667, 0.183], ["C", 0.3333, 0.1667, 0.183], ["C", 0.5, 0.5, 0.183], ["C", 0.6667, 0.8333, 0.183], ["C", 0.5, 1.0, 0.183], ["C", 0.6667, 0.3333, 0.183], ["C", 0.8333, 0.6667, 0.183], ["C", 0.8333, 0.1667, 0.183], ["Si", 1.0, 0.5, 0.2253], ["Si", 0.1667, 0.8333, 0.2253], ["Si", 0.0, 0.0, 0.2253], ["Si", 0.1667, 0.3333, 0.2253], ["Si", 0.3333, 0.6667, 0.2253], ["Si", 0.3333, 0.1667, 0.2253], ["Si", 0.5, 0.5, 0.2253], ["Si", 0.6667, 0.8333, 0.2253], ["Si", 0.5, 1.0, 0.2253], ["Si", 0.6667, 0.3333, 0.2253], ["Si", 0.8333, 0.6667, 0.2253], ["Si", 0.8333, 0.1667, 0.2253], ["C", 0.1667, 0.6667, 0.2394], ["C", 0.3333, 0.0, 0.2394], ["C", 0.1667, 0.1667, 0.2394], ["C", 0.3333, 0.5, 0.2394], ["C", 0.5, 0.8333, 0.2394], ["C", 0.5, 0.3333, 0.2394], ["C", 0.6667, 0.6667, 0.2394], ["C", 0.8333, 0.0, 0.2394], ["C", 0.6667, 0.1667, 0.2394], ["C", 0.8333, 0.5, 0.2394], ["C", 0.0, 0.8333, 0.2394], ["C", 0.0, 0.3333, 0.2394], ["H", 0.1667, 0.6667, 0.2634], ["H", 0.3333, 0.0, 0.2634], ["H", 0.1667, 0.1667, 0.2634], ["H", 0.3333, 0.5, 0.2634], ["H", 0.5, 0.8333, 0.2634], ["H", 0.5, 0.3333, 0.2634], ["H", 0.6667, 0.6667, 0.2634], ["H", 0.8333, 0.0, 0.2634], ["H", 0.6667, 0.1667, 0.2634], ["H", 0.8333, 0.5, 0.2634], ["H", 0.0, 0.8333, 0.2634], ["H", 0.0, 0.3333, 0.2634], ["Tm", 0.8242, 0.4505, 0.8698], ["O", 0.6769, 0.339, 0.9628], ["O", 0.7547, 0.5789, 0.8958], ["O", 0.0552, 0.376, 0.6986], ["Tm", 0.4855, 0.2621, 0.8063], ["O", 0.2766, 0.6182, 0.896], ["O", 0.6679, 0.8104, 0.963], ["Tm", 0.0789, 0.184, 0.6801], ["O", 0.3645, 0.531, 0.8449], ["O", 0.1661, 0.7101, 0.7099], ["Tm", 0.4598, 0.8893, 0.8002], ["O", 0.5042, 0.9951, 0.6499], ["O", 0.6683, 0.1598, 0.7032], ["Tm", 0.8943, 0.7834, 0.8694], ["Tm", 0.6305, 0.1121, 0.8623], ["O", 0.966, 0.9111, 0.8291], ["O", 0.5863, 0.9503, 0.8956], ["Tm", 0.7585, 0.5589, 0.7443], ["O", 0.1701, 0.3386, 0.9622], ["O", 0.8036, 0.7305, 0.7782], ["O", 0.5825, 0.5764, 0.7202], ["Tm", 0.2788, 0.1909, 0.7382], ["O", 0.1689, 0.8198, 0.9629], ["O", 0.3178, 0.039, 0.9067], ["O", 0.0081, 0.5044, 0.9641], ["O", 0.8844, 0.7545, 0.7126], ["O", 0.6677, 0.3371, 0.6505], ["O", 0.1249, 0.9757, 0.7707], ["O", 0.5288, 0.6313, 0.9066], ["O", 0.6148, 0.3688, 0.8442], ["Tm", 0.2849, 0.522, 0.6825], ["O", 0.3077, 0.3235, 0.7001], ["O", 0.9999, 0.643, 0.7628], ["O", 0.0949, 0.3286, 0.8147], ["O", 0.1609, 0.8302, 0.6503], ["Tm", 0.842, 0.3324, 0.6777], ["O", 0.5713, 0.3257, 0.7592], ["O", 0.29, 0.1558, 0.8348], ["O", 0.8238, 0.6663, 0.65], ["Tm", 0.0383, 0.4867, 0.7385], ["Tm", 0.5422, 0.4935, 0.8698], ["Tm", 0.2314, 0.1452, 0.8803], ["Tm", 0.2253, 0.8472, 0.7497], ["O", 0.9988, 0.0054, 0.6508], ["Tm", 0.1106, 0.1159, 0.8054], ["O", 0.8718, 0.0374, 0.7881], ["O", 0.3259, 0.6519, 0.9608], ["O", 0.2674, 0.5589, 0.7523], ["Tm", 0.905, 0.9205, 0.7443], ["O", 0.8555, 0.4861, 0.7101], ["O", 0.9926, 0.4781, 0.9016], ["O", 0.67, 0.8351, 0.6488], ["Tm", 0.4893, 0.7452, 0.8728], ["O", 0.3319, 0.1654, 0.65], ["O", 0.1659, 0.3024, 0.8923], ["O", 0.0635, 0.1106, 0.725], ["O", 0.5856, 0.1286, 0.8042], ["Tm", 0.6584, 0.9792, 0.6804], ["O", 0.8158, 0.1528, 0.9622], ["Tm", 0.1342, 0.9732, 0.9398], ["O", 0.3123, 0.2983, 0.7827], ["Tm", 0.322, 0.4525, 0.9284], ["Tm", 0.6396, 0.9649, 0.9402], ["O", 0.7235, 0.8892, 0.7172], ["O", 0.3133, 0.6702, 0.6488], ["O", 0.4955, 0.4863, 0.9628], ["Tm", 0.8507, 0.3386, 0.9369], ["Tm", 0.8659, 0.2239, 0.8033], ["O", 0.3181, 0.1526, 0.9637], ["Tm", 0.0147, 0.7588, 0.8029], ["O", 0.8582, 0.673, 0.9641], ["Tm", 0.1651, 0.6538, 0.9329], ["Tm", 0.4889, 0.205, 0.9314], ["Tm", 0.135, 0.4364, 0.866], ["Tm", 0.4836, 0.3268, 0.6756], ["O", 0.1851, 0.3549, 0.6484], ["O", 0.5042, 0.5124, 0.6521], ["O", 0.5003, 0.0159, 0.9624], ["Tm", 0.3314, 0.8792, 0.681], ["O", 0.8449, 0.2713, 0.8499], ["O", 0.4242, 0.3336, 0.9043], ["O", 0.5125, 0.716, 0.7897], ["O", 0.8394, 0.157, 0.6515], ["O", 0.8517, 0.3058, 0.7622], ["Tm", 0.9874, 0.6784, 0.6805], ["Tm", 0.5052, 0.7271, 0.7396], ["O", 0.6813, 0.2503, 0.9027], ["O", 0.3312, 0.0346, 0.7189], ["Tm", 0.3082, 0.4894, 0.7954], ["O", 0.9527, 0.6445, 0.8451], ["O", 0.453, 0.7719, 0.6969], ["Tm", 0.6815, 0.6328, 0.9384], ["O", 0.6025, 0.9221, 0.8373], ["O", 0.0333, 0.954, 0.8971], ["O", 0.9903, 0.0014, 0.9648], ["Tm", 0.7304, 0.8294, 0.8115], ["O", 0.6775, 0.7183, 0.8535], ["Tm", 0.6996, 0.7097, 0.6827], ["O", 0.241, 0.8172, 0.7991], ["O", 0.988, 0.5126, 0.6496], ["O", 0.4732, 0.921, 0.7538], ["Tm", 0.6251, 0.1641, 0.7481]]}, "definitions": "The barrier for holes is the channel's valence edge less the insulator's, and that for electrons is the insulator's conduction edge less the channel's. By our own rule, the glass's valence edge passes over one filled level for every 20 anions, which in oxides usually puts it 0.2 to 0.7 eV under the highest, and with nitrogen can put it further. Its conduction edge passes over up to as many empty levels that are spread over fewer than ten atoms.", "run_times": ["r²SCAN and HSE06 on the channel's crystal in our DFT code (8 atoms): 8 s on 16 vCPUs (Intel Xeon).", "melt, quench and vibrations of the glass with PET-MAD, 6 runs (100 atoms): 1,040 to 2,305 s each on 4 vCPUs (AMD EPYC, Intel Xeon).", "r²SCAN relaxation of the glass in our DFT code, 6 runs (100 atoms): 101 to 878 s each on 16 vCPUs (AMD EPYC, Intel Xeon).", "levels of the glass in our DFT code, once with HSE06 and twice with dielectric-dependent PBE0, 6 runs (100 atoms): 205 to 472 s each on 16 vCPUs (AMD EPYC, Intel Xeon).", "melt and quench of the insulator on the channel with PET-MAD, 10 runs (270 atoms): 822 to 1,929 s each on 16 vCPUs (AMD EPYC, Intel Xeon).", "r²SCAN relaxation of the stack in our DFT code, 10 runs (366 atoms): 177 to 464 s each on 16 vCPUs (AMD EPYC, Intel Xeon)."]}